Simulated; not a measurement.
{"formula": "K2NaCrO4", "space_group": "I-4", "property": "electric field gradients and quadrupole couplings", "method": {"name": "r²SCAN+U (U = 1 eV on Cr)", "program": "dft", "known_error": "In our tests on 74 crystals, none a known magnet or with a U, 83 quadrupole couplings lay typically 10% from the measured ones, but small ones can be far off, and in four salts with nearly degenerate d orbitals Fe's Mössbauer splittings were mostly 1.6 to 3 times too large."}, "notes": ["The gradients are for atoms at rest. Vzz is the tensor's principal value of largest size. A coupling is the size of eQVzz/h, for the isotope's tabulated quadrupole moment Q (Stone, IAEA, INDC(NDS)-0833, 2021). A site's number counts its element's sites in the structure's order.", "The gradients are those of the magnetic state, whose order, uneven filling of the orbitals or slight distortion can give a site a gradient or an asymmetry that the structure's symmetry forbids. Where it makes a site's atoms differ, the largest is given. An NQR line leaves out the hyperfine field of that order, which would split it.", "The remaining notes are on the crystal's structure and ground state.", "r²SCAN+U can choose the wrong magnetic order, or give one to a crystal that really has none."], "caution": "The crystal's structure or ground state is in some doubt; see the notes after the results.", "values": {"sites": {"K1": {"Vzz_1e21_V_per_m2": 4.15, "asymmetry": 0.0, "isotope": "39K", "quadrupole_coupling_size_MHz": 6.05, "highest_NQR_line_MHz": 3.02}, "K2": {"Vzz_1e21_V_per_m2": -1.24, "asymmetry": 0.0, "isotope": "39K", "quadrupole_coupling_size_MHz": 1.81, "highest_NQR_line_MHz": 0.907}, "Na": {"Vzz_1e21_V_per_m2": 2.08, "asymmetry": 0.0, "Vzz_axis": "along c", "isotope": "23Na", "quadrupole_coupling_size_MHz": 5.23, "highest_NQR_line_MHz": 2.61}, "Cr": {"Vzz_1e21_V_per_m2": -7.7, "asymmetry": 0.0, "isotope": "53Cr", "quadrupole_coupling_size_MHz": 27.9, "highest_NQR_line_MHz": 14.0}, "O": {"Vzz_1e21_V_per_m2": 3.97, "asymmetry": 0.69, "isotope": "17O", "quadrupole_coupling_size_MHz": 2.46, "highest_NQR_line_MHz": 0.685}}}, "structure": {"cell": {"a": 6.045, "c": 7.152}, "sites": [["K", "2a", 0, 0, 0], ["K", "2c", 0, 0.5, 0.25], ["Na", "2b", 0, 0, 0.5], ["Cr", "2d", 0, 0.5, 0.75], ["O", "8g", 0.1431, 0.3097, 0.6222]], "relaxed_in": "r²SCAN+U (U = 1 eV on Cr)", "starting_structure": "a calculated one from the Alexandria database"}, "ground_state": {"method": "r²SCAN+U", "program": "dft", "energy_above_hull_meV_per_atom": 25, "magnetic_order": "antiferromagnetic", "kind_of_order_is_decided_in_this_method": false}, "notes_on_the_results": {"notes": ["The remaining notes are on the crystal's structure and ground state.", "The magnetic order is undecided, since the lowest states are too close to rank with confidence.", "The gap depends on the order: in r²SCAN+U and on the same k-points, another state, with a net moment of 1.0 μB per formula unit, has a gap that is 0.16 eV narrower.", "The electrons with a U may settle in several states, and this is the lowest that a search found in this cell.", "In our tests on oxides of tetravalent or pentavalent Cr, so narrow a gap in r²SCAN with a U was typically a quarter of HSE06's. So it may be several times too narrow, though the only one that we could set against measurement was too wide."]}, "run_times": {"this_property": ["r²SCAN+U single point with electric field gradients (16 atoms, 144 k-points, spin-polarised): 30 s on 16 vCPUs (AMD EPYC)."]}}